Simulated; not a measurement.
{"film": "amorphous In–Ga–Zn oxide (In:Ga:Zn = 2:3:1)", "defect": "one added Cl", "series": "Added Cl atoms in amorphous In–Ga–Zn oxide (In:Ga:Zn = 2:3:1), from site to site", "method": "Plane-wave PAW DFT in our DFT code, at the one k-point (¼, ¼, ¼) and at the film's own fixed lattice. r²SCAN found the structures, with the middle of a smooth cutoff at 330 eV in the searches and then at 540 eV. HSE06, DD-PBE0 and HISS are single points at those structures, at 510 eV. DD-PBE0 has 1/ε∞ = 0.282 of exact exchange, by the film's calculated ε∞, and HISS is a double range-separated hybrid. An even number of electrons was relaxed without spin, and then tested for a lower magnetic state in r²SCAN, but not in the hybrids. \"HSE06, relaxed\" is no single point, but has each structure converged again in HSE06. At each charge DFT relaxed starting structures about the site. Where a first round of those gave a form of the wanted sort, with an even number of electrons, a learned potential proposed more. The lowest form of that sort was taken, which needn't be the lowest in the cell. Where hops were searched, it then settled, step by step, into any lower minimum that it reaches with its charge kept, either over less than 0.2 eV or, if that minimum is no hop away, by a way no higher than its lowest hop. The film wasn't annealed about it. Only the ion Cl⁻ was searched, between the film's atoms or in the place of an O that it pushes out. The first starts lay within about 3.5 Å of the chosen O, and were followed wherever they relaxed to. A formation energy has the Fermi level at the same method's conduction edge, counts Cl from ½Cl₂ at rest, and has Kumagai and Oba's correction for a charge's images. The edges are from a 2×2×2 mesh through Γ. Electrons that spread over more than a quarter of the atoms are the band's, and give no value. Atoms' charges and spins, lengths and harmonic wavenumbers are r²SCAN's, the last with all but the defect's own atoms held. A free energy adds the ideal gases, those atoms' modes and an O₂'s spin states, less the chosen O's three modes for each O of the film that those atoms include or replace, and no other change in the film's vibrations or edges. To see whether the glass itself had relaxed, each of r²SCAN's forms was undone and relaxed, which can miss a gain. A form one hop away wasn't, and may include one. It's the end of a hop that was recorded, and others may end lower. In, Ga and Zn count as bonded to O, F or N within 2.65, 2.35 and 2.5 Å, and to Cl within 0.35 more. Two anions are bonded within 2.1 Å, or 2.3 with Cl. A metal's count of O leaves out an added O₂. Its bond to O is broken or made if it passes that length by 0.15 Å on both sides. Coordinates are in Å from the middle of the defect's anions, or from the O that has most of a lone hole, as are a form's distances to the chosen site and to other forms. The film's change leaves out any atom that is added or taken out, with its bonds.", "film's_making": "The film is modelled by 8 cubic, periodic and stoichiometric cells of 174 atoms, with no surface and no hydrogen of their own. A learned potential cooled each from a melt, at 10 K/ps from 1,900 to 700 K, at no pressure. r²SCAN relaxed the cells to zero pressure, though a cube keeps a shear stress of about 1 GPa, and aged them: it put a vacancy (neutral, and +2) or a proton at each O, or a hydride beside each metal atom, relaxed, undid that and relaxed again, and kept any form that was over 0.04 eV lower with no O–O or metal–metal bond. A wider search can still find lower ones. A sputtered or ALD film isn't made so, and its structure may differ.", "known_errors": "At 30 sites of ten such defects in three compositions, r²SCAN's search was repeated with up to twice the starts and other random shakes. Of their 55 forms, 51 kept their energy within 0.05 eV. The other four differed by 0.3 to 0.5 eV (20 to 35% of r²SCAN's mean gap), two each way, so a search can miss a lower form. In cells four times as large, relaxed again in r²SCAN at the lower cutoff and with no new search, 55 formation energies moved by 0.13 eV, and 39 levels by 0.12 (root mean squares; both about 9% of that gap). Those of charged added O, of two holes and of two trapped electrons moved by up to 0.5. At the same structures, 16 r²SCAN levels differed in VASP by 0.04 eV, and 47 formation energies by 0.08 (root mean squares; 3 and 6% of that gap).", "lab_check": "No energy or level of this defect in an amorphous film was compared with a measurement, so those and their trends with composition are unchecked. In crystals, the enthalpies of making ZnCl₂, GaCl₃ and InCl₃ from their metals' oxides and Cl₂, with O₂ given off, were compared with measured ones, at 298 K and with r²SCAN's harmonic modes. HSE06's were 0.06 eV off for each Cl (a root mean square; 25% of these small enthalpies), within our bar of 0.2 eV, r²SCAN's 28%, DD-PBE0's 24% and HISS's 9%. HSE06's changes between metals were off by 12% of the measured changes, within our bar of 50%. None has dispersion, which would lower these open crystals, so errors may cancel there. HSE06's gap of amorphous InGaZnO₄ is 21% under measured ones, and DD-PBE0's and HISS's are 8 to 9% over.", "cell": {"atoms": "In24 Ga36 Zn12 O102", "side_Å": 13.03, "film's_density_g/cm³": 5.81}, "site": "cell 1, site 82, an O that was chosen at random, apart from its cell's others", "cell's_gap_eV": {"r²SCAN": 1.36, "HSE06": 2.52, "DD-PBE0": 3.54, "HISS": 3.45, "HSE06, relaxed": 2.57}, "calculated_static_permittivity_in_the_correction": 12.9, "charges": [{"charge": "−1", "starting_structures": "54", "it_is": "a chloride ion", "its_anions": [{"atom": "Cl", "its_metals_(and_how_many_O_each_has)": "In at 2.47 Å (5 O), In at 2.67 Å (5 O)", "Bader_charge_e": -0.65}], "from_the_chosen_site_Å": 5.75, "film's_change": {"furthest_move": "O by 2.53 Å", "move_over_0.5_Å": "4 O and 2 Ga", "bonds_broken": "3 Ga–O and 2 Zn–O", "bonds_made": "1 In–O, 4 Ga–O and 1 Zn–O"}, "atoms_within_3.5_Å_xyz": "Cl 0.00 0.00 0.00; In -2.19 -0.36 -1.08; In -0.96 -1.00 2.28; O 1.37 -0.70 2.41; O 0.72 2.28 -1.73; Ga 1.24 1.11 2.46; Ga 0.35 3.02 -0.10; O 1.43 -0.90 -2.54; O 1.59 2.38 1.16; O -0.57 1.02 2.86; O -2.68 -1.18 1.02; O -1.47 -2.44 -1.37; Ga 0.05 -2.15 -2.40; O -1.08 -0.49 -3.03; Zn 0.58 0.78 -3.12", "its_own_atoms'_wavenumbers_cm⁻¹": [274, 225, 125], "formation_energy_eV": {"r²SCAN": -0.67, "HSE06": -0.42, "DD-PBE0": -0.88, "HISS": -0.85, "HSE06, relaxed": -0.47}, "of_which_the_images'_correction_in_r²SCAN_eV": 0.1, "to_add_for_a_free_energy_eV": {"against": "1 bar of Cl₂"}}], "note_on_the_runs": "A run of rough relaxations has up to four, with the time of all and the steps of the longest.", "run_times": ["rough r²SCAN relaxations of a search, in our DFT code, 17 runs (174 to 175 atoms): 190 to 1,323 s each on 4 vCPUs (AMD EPYC, Intel Xeon).", "relaxations with a learned potential, and not DFT (175 atoms): 7 s on one shared H100.", "r²SCAN relaxation and single point, in our DFT code, 2 runs (174 to 175 atoms): 167 to 257 s each on 8 vCPUs (AMD EPYC).", "single points in HSE06, DD-PBE0, HISS, with the search for lower states, in our DFT code (175 atoms): 42 s on one H100.", "HSE06 relaxation and single point, in our DFT code (175 atoms): 23 s on one H100.", "r²SCAN force constants by finite differences, in our DFT code, 2 runs (174 to 175 atoms): 170 to 262 s each on 8 vCPUs (AMD EPYC).", "the molecule Cl₂ in each method, with its modes, in our DFT code (2 atoms): 702 s on 8 vCPUs (Intel Xeon).", "rough r²SCAN relaxations of a search, in our DFT code (174 atoms): 13 s on one H200.", "r²SCAN relaxation and single point, in our DFT code (174 atoms): 17 s on one H200.", "single points in HSE06, DD-PBE0, HISS, with the search for lower states, in our DFT code (174 atoms): 57 s on one H200.", "HSE06 relaxation and single point, in our DFT code (174 atoms): 25 s on one H200.", "single points in r²SCAN, HSE06, DD-PBE0, HISS, with the search for lower states, in our DFT code (174 atoms): 138 s on one H200.", "single points in HSE06, with the search for lower states, in our DFT code (174 atoms): 40 s on one H200."]}